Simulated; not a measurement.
{"fragment": "CH2N", "formula": "CH2N", "face": "ScSi(010)", "about": "Part of a network of reactions for the thermal atomic layer deposition of ScSi on itself. The slab was cut from the crystal at rev-vdW-DF2's lattice (a = 3.975, b = 9.870, c = 3.658 Å), and is 7.6 Å thick, with its lowest 50% of atoms held and Sc and Si outermost. In rev-vdW-DF2 it had the lowest surface energy of 26 endings of 9 low-index faces that aren't polar, each in its smallest cell, at chemical potentials midway between those of the film's equilibria with its two neighbouring solids. In rev-vdW-DF2's tests of this slab with Cl, CO and an adatom, a finer k-mesh than the energies' moved an energy of adsorption by up to 0.01 eV (0.6%), a wider cell (where the site was the same) by 0.007 eV (0.3%), and more held layers by 0.02 eV (1.1%), where the percentages are of those energies' mean size. Its low work function can bring the program's warning of density in the vacuum, but 7.5 Å more vacuum moved the energies of HN(CH₃)₂, CH₃ and Br by at most 0.001 eV (0.1% of their binding).", "method": "Plane-wave PAW DFT. rev-vdW-DF2 made the structures and vibrations, from starts that learned potentials proposed, and r²SCAN+rVV10, optB88-vdW and RPBE are single points on those structures. optB88-vdW is close kin to rev-vdW-DF2, so their agreement shows little, and RPBE has no dispersion, so it binds large fragments too weakly. A star marks what is adsorbed. Each fragment is alone in its cell on a clean face, where a film that grows is crowded and rough. Energies are electronic, with no zero-point energy unless they say so. The slab is Sc32Si32, with its lowest 32 atoms held, in a cell of 1.16 nm² by 25 Å, with a dipole correction. Its k-mesh is 2×2 shifted for structures and 3×3 for energies, which are extrapolated from a Gaussian smearing of 0.2 eV. Each energy had a search for lower electronic states. rev-vdW-DF2's also tested for a magnet, and the other methods have spin only where it found one. Free molecules and solids were relaxed in rev-vdW-DF2 too, in cells and meshes of their own, and each method has one cutoff for them and the slab. Atoms count as bonded within 1.22 times the sum of their covalent radii plus 0.1 Å, and hollows of different stacking aren't told apart. Wavenumbers are with the slab held still, so by the reduced mass the stretch of a bond to one of its atoms is too low, by up to about half where that atom is much the lighter.", "search": "The learned potential PET-MAD relaxed 40 starts, which were made by docking it at random sites. It then tried 16 changes to the lowest. Another learned potential relaxed 96 more starts. DFT relaxed 5 of the proposed structures.", "known_errors": ["Against 9 binding energies of H, O and small molecules on Ru, Rh and Ir, derived from measurements, the mean absolute error was 0.33 eV (29% of the mean size) in rev-vdW-DF2, 0.49 (43%) in r²SCAN+rVV10, 0.33 (29%) in optB88-vdW and 0.29 (25%) in RPBE. In rev-vdW-DF2, all of them were too strong. RPBE's error is mostly that of NH₃ and two alkanes, which it binds too weakly or not at all. In rev-vdW-DF2, 7 differences between them of over 0.2 eV (0.61 on average) were 25% off, and 100% had the right sign. So rev-vdW-DF2 missed our pass mark (0.2 eV and 25%, with differences under 50% off and 85% right in sign). Trends between faces are barely tested. No measured case had a halogen, a precursor or a large ligand, or was on Mo or a compound.", "A random 75 early fragments were searched again, about three times as hard and from another seed. In rev-vdW-DF2 that found a state over 0.1 eV lower (3% of a mean formation energy) in 6 of them, by at most 0.8 eV. The larger ones among them had had about 50 to 65 starts on PET-MAD, where later ones have 112."], "formation_energy_eV": {"reaction": "CH4(g) + NH3(g) → CH2N* + 2.5 H2(g)", "rev-vdW-DF2": 0.86, "r²SCAN+rVV10": 1.09, "optB88-vdW": 0.71, "RPBE": 1.45, "range": "0.74 eV, 72% of their mean size (0.38 eV without RPBE)", "signs": "agree"}, "in_rev-vdW-DF2": {"bonded": "C to 1 Sc; H to 1 Sc; N to 2 Sc", "bonds_to_the_slab_Å": {"C1–Sc(s)": [2.53], "H2–Sc(s)": [2.21], "N4–Sc(s)": [2.17, 2.23]}, "own_bonds_Å": {"C1–H2": 1.15, "C1–H3": 1.1, "C1–N4": 1.26}, "bader_charge_e": -0.8, "bader_charges_e": {"C1": 0.63, "H2": -0.09, "H3": 0.04, "N4": -1.37}, "work_function_eV": {"clean": 2.93, "with_it": 2.9}, "d_band_centre_of_the_bonded_atoms_when_clean_eV": 1.38, "largest_move_of_a_slab_atom_Å": 0.27, "wavenumbers_cm-1": "95 171 251 284 334 427 887 1130 1477 1622 2438 2927", "poses_and_their_eV_above_it_on_the_structures_mesh": [["C to 1 Sc; H to 1 Sc; N to 2 Sc", 0.0], ["N to 2 Sc", 0.03], ["C to 1 Sc; N to 2 Sc and 1 Si", 0.18], ["C to 2 Sc; N to 2 Sc and 1 Si", 0.2], ["C to 2 Sc and 1 Si; N to 2 Sc and 1 Si", 0.33]], "structure_Å": "C1 0.00 0.00 2.57; H2 0.77 0.83 2.36; H3 -0.14 -0.15 3.65; N4 -0.58 -0.64 1.64; Sc(s) 0.54 0.59 0.17; Sc(s) -1.66 -1.80 0.17"}, "run_times": ["a search for a fragment's poses with the learned potential PET-MAD (68 atoms): 114 s on 16 vCPUs (Intel Xeon).", "relaxations with a learned potential, and not DFT (68 atoms): 12 s on one shared H100.", "rev-vdW-DF2 relaxation of a slab, 6 runs (64 to 68 atoms): 66 to 205 s each on 16 vCPUs (Intel Xeon).", "rev-vdW-DF2 single point on a slab, with a search for lower electronic states, 4 runs (64 to 68 atoms): 26 to 784 s each on 16 vCPUs (AMD EPYC, Intel Xeon).", "r²SCAN+rVV10 single point on a slab, with a search for lower electronic states, 2 runs (64 to 68 atoms): 99 to 142 s each on 16 vCPUs (AMD EPYC, Intel Xeon).", "optB88-vdW single point on a slab, with a search for lower electronic states, 2 runs (64 to 68 atoms): 34 to 88 s each on 16 vCPUs (AMD EPYC, Intel Xeon).", "RPBE single point on a slab, with a search for lower electronic states, 2 runs (64 to 68 atoms): 48 to 86 s each on 16 vCPUs (Intel Xeon).", "rev-vdW-DF2 force constants of an adsorbate by finite differences in the DFT code (68 atoms): 550 s on 16 vCPUs (Intel Xeon)."]}